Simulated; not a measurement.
{"formula": "Sr2Zn4In3Al", "space_group": "P-4m2", "property": "plasma frequency and Fermi velocity", "method": {"name": "r²SCAN", "program": "The DFT code and BoltzTraP2 26.3.1", "known_error": "In our tests on 28 metals, its plasma frequencies missed the measured ones by 13% in the median and were mostly too high, most of all in the magnets Fe and FeSn, at 1.7 and 2.6 times the measured."}, "notes": ["BoltzTraP2 interpolated the bands from 234 irreducible k-points. The sums over the Fermi surface are at 300 K, without spin–orbit coupling. The plasma frequency is Drude's, unscreened. All electrons are taken to have one mean free path λ, which isn't calculated. Correlations that make electrons heavier are left out."], "structure": {"cell": {"a": 4.492, "c": 11.408}, "sites": [["Sr", "2g", 0, 0.5, 0.2502], ["Zn", "1a", 0, 0, 0], ["Zn", "1b", 0.5, 0.5, 0], ["Zn", "2g", 0, 0.5, 0.6331], ["In", "1c", 0.5, 0.5, 0.5], ["In", "2g", 0, 0.5, 0.8665], ["Al", "1d", 0, 0, 0.5]], "relaxed_in": "r²SCAN", "starting_structure": "a calculated one from the Alexandria database"}, "values": {"plasma_frequency_eV": 5.55, "rms_fermi_velocity_1e5_m_per_s": 8.83, "resistivity_times_mean_free_path_1e-16_ohm_m2": 14.6, "lowest_plasma_frequency_eV": 5.04, "highest_plasma_frequency_eV": 5.78, "resistivity_times_mean_free_path_along_best_axis_1e-16_ohm_m2": 13.2, "resistivity_times_mean_free_path_along_worst_axis_1e-16_ohm_m2": 18.6}, "ground_state": {"method": "r²SCAN", "program": "dft", "energy_above_hull_meV_per_atom": 60, "magnetic_order": "none"}, "notes_on_the_results": {"notes": ["The plasma frequency is 5.78 eV in the ab plane and 5.04 along c, with a root mean square of 5.55. On their own k-mesh, these sums have 0.35 states per eV and atom at the Fermi level.", "The resistivity times λ is 13.2 × 10⁻¹⁶ Ω m² in the ab plane and 18.6 along c, with a harmonic mean of 14.6."]}, "run_times": {"this_property": ["r²SCAN single point with band energies (10 atoms, 196 k-points, bands at 45 k-points): 24 s on 4 vCPUs (AMD EPYC).", "r²SCAN single point with band energies, 4 runs (10 atoms, 196 k-points): from 13 s (bands at 105 k-points) to 33 s (bands at 320 k-points) on 16 vCPUs (AMD EPYC), summing to 91 s.", "BoltzTraP2, band interpolation and Boltzmann transport, 3 runs (10 atoms, 6 bands): from 9 s (45 irreducible k-points) to 16 s (234 irreducible k-points) on 4 vCPUs (AMD EPYC), summing to 36 s.", "Together these used 28 vCPU-minutes."]}}